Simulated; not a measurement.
{"subject": "A step of wet etching: the Si–Sn bond of SiH₃–SnH₃, attacked in water by HF, with 3 further water molecules", "context": "The cluster is a free molecule that stands for one site of SiGeSn, with no lattice to hold it. The etchant is met in dilute HF. Clusters and etchants are crossed systematically, so this needn't be a workable etch, and one step's rate isn't a film's etch rate.", "cluster_smiles": "[SiH3:1][SnH3:2]", "etchant_smiles": "[FH:3]", "numbered_atoms": "1 is the centre, 2 leaves it, and 3 or an atom like it attacks. Protons on N, O, S and halogens are free to move, so the names are of the starting forms.", "total_charge": 0, "method": {"search": "A learned potential (OrbMol-v2), with a correction for the solvent that we fitted to DFT, searched at random for the complexes, intermediates and saddles, with protons passing directly or by way of the other molecules. It kept only paths on which the named etchant breaks the named bond, though a water may bind the centre too, and which leave the cluster's other bonds whole. So an attack by another of the molecules, on another bond or on a capping group may be faster. Most of that search ran on a quicker network that we taught to copy the potential, which then refined the lowest. All structures are closed shells, so no path by way of radicals, or of the solid's own electrons and holes, was searched.", "structures_and_vibrations": "B3LYP-D4 in PySCF, in a C-PCM continuum of water with SMD's radii (but at least 2 Å for metals), then converged the lowest candidates, followed each saddle downhill to both its ends by relaxations in short steps, and gave the vibrations, by differences of its forces. Its basis is def2-SVP on H to F, and def2-TZVP on heavier atoms without the main groups' f functions, with diffuse functions on N, chalcogens and halogens. Every structure, vibration and energy here is from DFT or beyond. ", "energies": "Final energies are single points by PySCF, in the def2-TZVPD basis with density fitting, in SMD's continuum of water at 25 °C, with SMD18's radii for Br and I and at least 2 Å for each metal. Elements past Kr have def2's scalar-relativistic core potentials, and there is no other relativity, no spin–orbit coupling and no counterpoise correction. The second continuum is C-PCM, with 1.2 times the van der Waals radii (1.32 Å for H, and at least 2.4 Å for metals) and no surface tensions. The values in a vacuum are on the same structures. There most ions with two or more negative charges don't bind their last electrons, which only the basis holds in. CCSD(T) is a composite estimate of its basis limit in a vacuum, with ωB97M-V's solvation energy added: Hartree–Fock in quadruple zeta, MP2's correlation extrapolated from triple and quadruple zeta (both by PySCF), and Psi4's DLPNO-CCSD(T) less its local MP2 in triple zeta, with its normal cut-offs, but for a tight one on pairs and looser ones on triples. The bases are jun-cc-pV(n+d)Z for H, B to F and Al to Cl, cc-pwCVnZ for the d block, and aug-cc-pwCVnZ less its highest diffuse shell for the heavier p block, with core potentials from Cu on. The d block's outer cores and the heavier p block's d shells are correlated, and other cores are frozen. On 14 small reactions of ours, the local approximation was 0.014 eV (0.6% of their mean size) from canonical CCSD(T) on average, and at most 0.04 eV (3%), and bound every complex a little too weakly.", "charges_and_bond_orders": "Charges, Wiberg's bond orders (both in intrinsic atomic orbitals) and frontier levels are ωB97M-V's in SMD. Atoms are numbered by their lines in that point's own structure, and angles are in degrees.", "free_energies": "A free energy adds to each method's energy the zero-point and thermal terms of a rigid rotor and harmonic oscillator, with Grimme's free-rotor entropy for soft modes, at 1 mol/L. Each state is the lowest arrangement that was found for it, with no symmetry number or entropy of conformers, so values are for one bond. Changes of conformer and of hydrogen bonds, the moves of protons away from an intermediate's centre or within the reactants' and products' complexes, and a metal's uptake of water are all taken to be fast.", "barriers_and_rates": "The barrier is the largest rise in free energy along the path, from the separate reactants, their complex, or any intermediate that is reached before that rise's top. B3LYP-D4, with estimated thermal terms, judges which minima off the path are so reached. But where such a minimum seemed deep enough to raise the barrier, and its way in lay within about 30 kJ/mol of that top, ωB97M-V at 25 °C settles it for all methods. Every method's barrier is along the path that is lowest by ωB97M-V, which needn't be its own lowest. Rates are Eyring's, with no tunnelling or recrossing. The continuum is that of pure water at 25 °C at every temperature, which is a rough stand-in for a hot or concentrated bath, and its own entropy is counted in the energy. Bringing molecules together costs a gas's entropy here, so a barrier from the separate reactants probably grows too fast with temperature, by roughly 15 kJ/mol in 100 K, and these rates give no reliable activation energy."}, "known_errors": "These calculations missed their check against measurements, in every method. On 31 measured rates of molecules in water, ωB97M-V's barriers are 13 kJ/mol (17%) off on average, which is over a hundredfold in rate. It orders 49 of 53 clearly different pairs of molecules' rates rightly, but its differences are about as far off as the measured ones are large. Against 19 etch rates of Si, Ge and their compounds, each taken as one site's barrier, it's 27 kJ/mol (30%) off, and orders only 16 of 21 clear pairs rightly, so it doesn't predict selectivities. Its 22 activation energies are 30 kJ/mol (51%) too low on average. No molecule tested an oxidation, fluoride's attack on Si, or any bond of Si or Ge but Si–O, and nothing tested HfO₂, ZrO₂, a low-k film or any III–V compound but AlN. In our own tests, three new searches in place of the one, with an earlier and less thorough way of following them up, moved 102 barriers by 4 kJ/mol (6%) on average, 13 of them by over 10, and by at most 26. Converging and vibrating the structures again in a triple-zeta basis on every atom moved 21 smaller cases' barriers by 1.2 kJ/mol (1.4%) on average, and by at most 4. The forces leave out the grid's response. Adding it, on a finer grid, moved 34 structures' free energies by 0.3 kJ/mol on average (0.4% of a typical barrier), and by at most 3.", "separate_reactants": {"about": "The zero of every level is the cluster alone at 1 mol/L, and the etchant together with its waters at 1 mol/L, each in the continuum.", "cluster": {"centre": "Si1", "centre's_charge": 0.31, "centre's_neighbours": [{"atoms": "Si1–Sn2", "group": "SnH₃, which leaves", "length_ang": 2.578, "bond_order": 0.99, "charge": 0.55}, {"atoms": "Si1–H3", "group": "H", "length_ang": 1.486, "bond_order": 0.97, "charge": -0.13, "angle_from_the_leaving_atom": 110}, {"atoms": "Si1–H4", "group": "H", "length_ang": 1.486, "bond_order": 0.97, "charge": -0.13, "angle_from_the_leaving_atom": 110}, {"atoms": "Si1–H5", "group": "H", "length_ang": 1.486, "bond_order": 0.97, "charge": -0.13, "angle_from_the_leaving_atom": 110}], "highest_filled_eV": -9.664, "lowest_empty_eV": 0.976}, "etchant_with_its_waters": {"molecules": "HF + 3 H₂O", "highest_filled_eV": -11.694}}, "mechanism": "associative: the centre takes a new group, and the bond breaks afterwards", "lowest_path_found": [{"point": "the reactants' complex", "molecules": "SiSnH₆ + HF + 3 H₂O", "free_energy_at_25_C_kJ_per_mol": {"ωB97M-V": 31.0, "PBE0-D3(BJ)": 29.0, "r²SCAN-D4": 30.7, "LC-ωPBE-D3(BJ)": 29.6, "CCSD(T)": 32.9, "ωB97M-V in C-PCM": 43.3}, "energy_without_thermal_terms_by_ωB97M-V_kJ_per_mol": -17.9, "centre": "Si1", "centre's_charge": 0.3, "centre's_neighbours": [{"atoms": "Si1–Sn2", "group": "SnH₃, which leaves", "length_ang": 2.58, "bond_order": 0.98, "charge": 0.53}, {"atoms": "Si1–H7", "group": "H", "length_ang": 1.484, "bond_order": 0.97, "charge": -0.13, "angle_from_the_leaving_atom": 111}, {"atoms": "Si1–H8", "group": "H", "length_ang": 1.486, "bond_order": 0.97, "charge": -0.13, "angle_from_the_leaving_atom": 111}, {"atoms": "Si1–H9", "group": "H", "length_ang": 1.487, "bond_order": 0.97, "charge": -0.12, "angle_from_the_leaving_atom": 110}]}, {"point": "saddle 1", "what": "Between the two ends of its descents, Si1–F3 forms, H13 moves from O5 to O6 and H16 moves from F3 to O5.", "unstable_mode_per_cm": "300i", "that_mode_mostly_changes": ["O6–H13", "O5–H13"], "free_energy_at_25_C_kJ_per_mol": {"ωB97M-V": 66.4, "PBE0-D3(BJ)": 63.9, "r²SCAN-D4": 56.2, "LC-ωPBE-D3(BJ)": 74.3, "CCSD(T)": 76.3, "ωB97M-V in C-PCM": 72.5}, "energy_without_thermal_terms_by_ωB97M-V_kJ_per_mol": 23.6, "centre": "Si1", "centre's_charge": 0.64, "centre's_neighbours": [{"atoms": "Si1–Sn2", "group": "SnH₃, which leaves", "length_ang": 2.745, "bond_order": 0.79, "charge": 0.26}, {"atoms": "Si1–F3", "group": "F", "length_ang": 1.896, "bond_order": 0.28, "charge": -0.62, "hydrogen_bonds_accepted": 2, "angle_from_the_leaving_atom": 180}, {"atoms": "Si1–H7", "group": "H", "length_ang": 1.48, "bond_order": 0.92, "charge": -0.17, "angle_from_the_leaving_atom": 92}, {"atoms": "Si1–H8", "group": "H", "length_ang": 1.48, "bond_order": 0.92, "charge": -0.17, "angle_from_the_leaving_atom": 92}, {"atoms": "Si1–H9", "group": "H", "length_ang": 1.481, "bond_order": 0.92, "charge": -0.17, "angle_from_the_leaving_atom": 92}], "other_changing_bonds": [{"atoms": "F3–H16", "length_ang": 1.553, "bond_order": 0.14}, {"atoms": "O5–H13", "length_ang": 1.156, "bond_order": 0.47}, {"atoms": "O6–H13", "length_ang": 1.27, "bond_order": 0.36}]}, {"point": "intermediate 1", "what": "an adduct", "molecules": "SiSnH₆F⁻ + H₃O⁺ + 2 H₂O", "free_energy_at_25_C_kJ_per_mol": {"ωB97M-V": 65.8, "PBE0-D3(BJ)": 64.4, "r²SCAN-D4": 56.9, "LC-ωPBE-D3(BJ)": 76.9, "CCSD(T)": 74.4, "ωB97M-V in C-PCM": 72.9}, "energy_without_thermal_terms_by_ωB97M-V_kJ_per_mol": 19.1, "centre": "Si1", "centre's_charge": 0.71, "centre's_neighbours": [{"atoms": "Si1–Sn2", "group": "SnH₃, which leaves", "length_ang": 2.811, "bond_order": 0.72, "charge": 0.19}, {"atoms": "Si1–F3", "group": "F", "length_ang": 1.821, "bond_order": 0.33, "charge": -0.62, "hydrogen_bonds_accepted": 2, "angle_from_the_leaving_atom": 180}, {"atoms": "Si1–H7", "group": "H", "length_ang": 1.48, "bond_order": 0.91, "charge": -0.17, "angle_from_the_leaving_atom": 89}, {"atoms": "Si1–H8", "group": "H", "length_ang": 1.479, "bond_order": 0.91, "charge": -0.17, "angle_from_the_leaving_atom": 89}, {"atoms": "Si1–H9", "group": "H", "length_ang": 1.48, "bond_order": 0.91, "charge": -0.17, "angle_from_the_leaving_atom": 89}], "imaginary_modes_counted_as_real_per_cm": ["13i"]}, {"point": "held point 1", "what": "No lower saddle was found for this part, in which Si1–Sn2 breaks. In its place this is the structure relaxed with Si1–Sn2 held apart, from which DFT falls to the bonded side when it's let go.", "force_left_on_that_bond_eV_per_ang": 0.12, "free_energy_at_25_C_kJ_per_mol": {"ωB97M-V": 78.0, "PBE0-D3(BJ)": 87.4, "r²SCAN-D4": 76.3, "LC-ωPBE-D3(BJ)": 101.7, "CCSD(T)": 84.2, "ωB97M-V in C-PCM": 89.5}, "energy_without_thermal_terms_by_ωB97M-V_kJ_per_mol": 42.2, "centre": "Si1", "centre's_charge": 1.08, "centre's_neighbours": [{"atoms": "Si1–Sn2", "group": "SnH₃, which leaves", "length_ang": 4.496, "bond_order": 0.05, "charge": -0.26}, {"atoms": "Si1–F3", "group": "F", "length_ang": 1.653, "bond_order": 0.57, "charge": -0.57, "hydrogen_bonds_accepted": 2, "angle_from_the_leaving_atom": 179}, {"atoms": "Si1–H7", "group": "H", "length_ang": 1.475, "bond_order": 0.93, "charge": -0.16, "angle_from_the_leaving_atom": 73}, {"atoms": "Si1–H8", "group": "H", "length_ang": 1.475, "bond_order": 0.93, "charge": -0.16, "angle_from_the_leaving_atom": 75}, {"atoms": "Si1–H9", "group": "H", "length_ang": 1.475, "bond_order": 0.93, "charge": -0.16, "angle_from_the_leaving_atom": 74}]}, {"point": "intermediate 2", "what": "an intermediate with the bond broken and a new group on the centre", "molecules": "SiH₃F + SnH₃⁻ + H₃O⁺ + 2 H₂O", "free_energy_at_25_C_kJ_per_mol": {"ωB97M-V": 61.8, "PBE0-D3(BJ)": 66.8, "r²SCAN-D4": 57.8, "LC-ωPBE-D3(BJ)": 83.0, "CCSD(T)": 71.5, "ωB97M-V in C-PCM": 69.6}, "energy_without_thermal_terms_by_ωB97M-V_kJ_per_mol": 14.0, "centre": "Si1", "centre's_charge": 1.08, "centre's_neighbours": [{"atoms": "Si1–Sn2", "group": "SnH₃, which leaves", "length_ang": 4.473, "bond_order": 0, "charge": -0.18}, {"atoms": "Si1–F3", "group": "F", "length_ang": 1.65, "bond_order": 0.57, "charge": -0.62, "hydrogen_bonds_accepted": 0, "angle_from_the_leaving_atom": 122}, {"atoms": "Si1–H7", "group": "H", "length_ang": 1.475, "bond_order": 0.92, "charge": -0.17, "angle_from_the_leaving_atom": 129}, {"atoms": "Si1–H8", "group": "H", "length_ang": 1.474, "bond_order": 0.92, "charge": -0.17, "angle_from_the_leaving_atom": 76}, {"atoms": "Si1–H9", "group": "H", "length_ang": 1.473, "bond_order": 0.92, "charge": -0.18, "angle_from_the_leaving_atom": 39}]}, {"point": "saddle 2", "what": "Between the two ends of its descents, H18 moves from O4 to O6 and H19 moves from O6 to Sn2.", "unstable_mode_per_cm": "1298i", "that_mode_mostly_changes": ["O6–H19", "Sn2–H19"], "free_energy_at_25_C_kJ_per_mol": {"ωB97M-V": 65.8, "PBE0-D3(BJ)": 71.8, "r²SCAN-D4": 59.7, "LC-ωPBE-D3(BJ)": 81.4, "CCSD(T)": 75.3, "ωB97M-V in C-PCM": 65.9}, "energy_without_thermal_terms_by_ωB97M-V_kJ_per_mol": 26.9, "centre": "Si1", "centre's_charge": 1.08, "centre's_neighbours": [{"atoms": "Si1–Sn2", "group": "SnH₃, which leaves", "length_ang": 4.461, "bond_order": 0, "charge": 0.11}, {"atoms": "Si1–F3", "group": "F", "length_ang": 1.655, "bond_order": 0.56, "charge": -0.62, "hydrogen_bonds_accepted": 0, "angle_from_the_leaving_atom": 122}, {"atoms": "Si1–H7", "group": "H", "length_ang": 1.474, "bond_order": 0.92, "charge": -0.18, "angle_from_the_leaving_atom": 128}, {"atoms": "Si1–H8", "group": "H", "length_ang": 1.474, "bond_order": 0.92, "charge": -0.18, "angle_from_the_leaving_atom": 80}, {"atoms": "Si1–H9", "group": "H", "length_ang": 1.473, "bond_order": 0.91, "charge": -0.18, "angle_from_the_leaving_atom": 36}], "other_changing_bonds": [{"atoms": "Sn2–H19", "length_ang": 2.006, "bond_order": 0.56}, {"atoms": "O6–H18", "length_ang": 1.022, "bond_order": 0.67}, {"atoms": "O6–H19", "length_ang": 1.242, "bond_order": 0.38}]}, {"point": "the products' complex", "molecules": "SiH₅OF + SnH₄ + 2 H₂O", "free_energy_at_25_C_kJ_per_mol": {"ωB97M-V": -39.5, "PBE0-D3(BJ)": -18.0, "r²SCAN-D4": -24.9, "LC-ωPBE-D3(BJ)": -31.0, "CCSD(T)": -33.0, "ωB97M-V in C-PCM": -32.8}, "energy_without_thermal_terms_by_ωB97M-V_kJ_per_mol": -78.1, "centre": "Si1", "centre's_charge": 1.06, "centre's_neighbours": [{"atoms": "Si1–Sn2", "group": "SnH₄, which leaves", "length_ang": 4.395, "bond_order": 0, "charge": 0.66}, {"atoms": "Si1–F3", "group": "F", "length_ang": 1.686, "bond_order": 0.51, "charge": -0.65, "hydrogen_bonds_accepted": 0}, {"atoms": "Si1–O5", "group": "OH₂", "length_ang": 2.233, "bond_order": 0.24, "charge": -0.74, "hydrogen_bonds_accepted": 0}, {"atoms": "Si1–H7", "group": "H", "length_ang": 1.476, "bond_order": 0.91, "charge": -0.19}, {"atoms": "Si1–H8", "group": "H", "length_ang": 1.475, "bond_order": 0.91, "charge": -0.19}, {"atoms": "Si1–H9", "group": "H", "length_ang": 1.476, "bond_order": 0.91, "charge": -0.19}], "imaginary_modes_counted_as_real_per_cm": ["19i"]}], "barrier": {"at_25_C_kJ_per_mol": {"ωB97M-V": 78.0, "PBE0-D3(BJ)": 87.4, "r²SCAN-D4": 76.3, "LC-ωPBE-D3(BJ)": 101.7, "CCSD(T)": 84.2, "ωB97M-V in C-PCM": 89.5}, "range_over_the_methods_kJ_per_mol": 25.4, "that_range_as_percent_of_ωB97M-V's_barrier": 33, "by_ωB97M-V_it_runs": "from the separate reactants to held point 1", "its_parts_by_ωB97M-V_kJ_per_mol": {"energy_in_a_vacuum": 281.4, "the_continuum": -239.2, "zero_point_energy": 0.5, "thermal_enthalpy": 4.9, "minus_T_times_entropy": 30.3}, "the_same_rise_by_the_structures'_B3LYP-D4_kJ_per_mol": 85.1}, "rates": [{"celsius": 25, "barrier_by_ωB97M-V_kJ_per_mol": 78.0, "log10_of_the_rate_per_second_with_1_mol_per_L_of_etchant": {"ωB97M-V": -0.9, "PBE0-D3(BJ)": -2.5, "r²SCAN-D4": -0.6, "LC-ωPBE-D3(BJ)": -5.0, "CCSD(T)": -2.0, "ωB97M-V in C-PCM": -2.9}, "log10_of_the_dilute_rate_constant_from_the_separate_reactants_by_ωB97M-V_L_per_mol_s": -0.9}, {"celsius": 80, "barrier_by_ωB97M-V_kJ_per_mol": 85.1, "log10_of_the_rate_per_second_with_1_mol_per_L_of_etchant": {"ωB97M-V": 0.3, "PBE0-D3(BJ)": -1.1, "r²SCAN-D4": 0.5, "LC-ωPBE-D3(BJ)": -3.2, "CCSD(T)": -0.6, "ωB97M-V in C-PCM": -1.4}}], "net_reaction": {"about": "That bond's reaction with the neutral reagent, between separate molecules in the continuum with no explicit water, each at 1 mol/L but for water, which is pure. Against eight measured equilibria, ωB97M-V's net reactions are 28 kJ/mol (109%) too favourable for the four in which HF replaces a borate's OH, and 6 (47%) off on average for the rest. Against the NBS tables (Wagman et al., J. Phys. Chem. Ref. Data 11, Suppl. 2, 1982), ωB97M-V in SMD hydrates a lone HF 14 kJ/mol (43%) too weakly, and a water 4 kJ/mol (16%) too strongly, which by itself makes the side with HF too high.", "smiles": "F + [SiH3][SnH3] >> F[SiH3] + [SnH4]", "free_energy_at_25_C_kJ_per_mol": {"ωB97M-V": -91.5, "PBE0-D3(BJ)": -72.4, "r²SCAN-D4": -87.2, "LC-ωPBE-D3(BJ)": -82.4, "CCSD(T)": -86.5, "ωB97M-V in C-PCM": -92.6}, "energy_without_thermal_terms_by_ωB97M-V_kJ_per_mol": -84.6}, "other_saddles_or_held_points": {"about": "These are the structures' own B3LYP-D4 energies, with no thermal terms, above the reactants' complex. None is on the paths above.", "list": [{"between": ["the products' complex", "an intermediate with the bond broken and a new group on the centre"], "is_a_saddle": true, "energy_kJ_per_mol": 52.7, "changing_bonds_ang": ["Sn–H 2.03", "O–H 1.22"]}, {"between": ["intermediate 2", "an intermediate with the bond broken and a new group on the centre"], "is_a_saddle": false, "energy_kJ_per_mol": 57.7, "changing_bonds_ang": ["Si–O 3.37"]}, {"between": ["the reactants' complex", "intermediate 2"], "is_a_saddle": true, "energy_kJ_per_mol": 78.2, "changing_bonds_ang": ["Si–Sn 2.82", "Si–F 1.74"]}]}, "starts_in_the_search": 9472, "doubts": ["Some of these results are doubtful; see the notes after them."], "series": ["MH₃–M′H₃, in which what changes is the elements M and M′", "SiH₃–SnH₃ with each etchant"], "structures_ang": {"the separate cluster": ["Si -0.126 -1.094 -0.735", "Sn 0.119 1.036 0.696", "H -1.520 -1.230 -1.232", "H 0.788 -1.042 -1.906", "H 0.206 -2.301 0.067", "H -0.261 2.438 -0.220", "H 1.726 1.204 1.277", "H -0.932 0.989 2.053"], "the reactants' complex": ["Si 0.480 -1.312 -1.624", "Sn -0.933 -2.454 0.208", "F -0.695 2.795 -0.813", "O 1.914 2.045 -0.117", "O 0.746 0.620 1.932", "O -1.608 1.369 0.909", "H -0.047 0.043 -1.918", "H 1.895 -1.186 -1.188", "H 0.446 -2.112 -2.877", "H -1.241 -4.101 -0.169", "H -2.447 -1.663 0.393", "H -0.129 -2.406 1.726", "H -1.121 2.186 -0.109", "H 1.071 2.352 -0.508", "H 2.342 1.528 -0.817", "H 0.913 -0.334 1.871", "H 1.282 1.032 1.210", "H -0.788 0.997 1.346", "H -2.081 0.603 0.545"], "saddle 1": ["Si -0.539 -1.145 0.928", "Sn -2.722 -2.428 1.989", "F 0.964 -0.253 0.194", "O 1.346 0.070 -2.492", "O 1.441 2.247 0.380", "O 1.749 2.625 -1.993", "H -0.713 -0.002 1.853", "H 0.356 -2.265 1.295", "H -1.162 -1.111 -0.415", "H -2.686 -2.875 3.687", "H -3.205 -3.972 1.304", "H -4.274 -1.606 1.949", "H 1.599 2.496 -0.738", "H 0.537 -0.156 -2.978", "H 1.161 -0.175 -1.557", "H 1.261 1.256 0.410", "H 2.267 2.408 0.869", "H 1.050 3.194 -2.355", "H 1.569 1.692 -2.331"], "intermediate 1": ["Si 0.690 0.201 1.404", "Sn 1.733 -0.091 3.998", "F 0.008 0.386 -0.274", "O 0.754 -0.379 -2.738", "O -1.647 -0.374 -3.472", "O -2.509 0.265 -1.205", "H 1.295 -1.103 1.050", "H 1.481 1.442 1.256", "H -0.668 0.253 1.989", "H 1.431 1.157 5.209", "H 3.479 -0.224 4.226", "H 1.261 -1.485 4.973", "H -1.647 0.377 -0.739", "H 1.297 0.300 -3.170", "H 0.631 -0.073 -1.807", "H -0.617 -0.401 -3.255", "H -1.934 -1.275 -3.706", "H -2.099 -0.109 -2.557", "H -2.939 1.135 -1.182"], "held point 1": ["Si -0.922 -0.659 0.229", "Sn -4.275 -3.435 1.355", "F 0.298 0.364 -0.212", "O 3.315 2.574 -1.042", "O 1.337 2.994 0.465", "O 2.645 0.305 -1.909", "H -2.169 0.121 0.116", "H -0.630 -1.066 1.616", "H -0.865 -1.786 -0.721", "H -5.904 -2.803 1.796", "H -4.245 -4.505 2.807", "H -5.002 -4.741 0.348", "H 2.541 2.792 -0.371", "H 3.091 1.631 -1.439", "H 4.146 2.501 -0.536", "H 0.840 2.156 0.425", "H 1.557 3.119 1.403", "H 1.790 0.140 -1.470", "H 2.452 0.298 -2.861"], "intermediate 2": ["Si -2.274 -0.727 0.510", "Sn 1.299 1.756 1.548", "F -3.152 -1.534 1.650", "O 0.938 -1.279 -1.793", "O -0.793 0.515 -1.294", "O 2.319 -1.406 0.280", "H -2.578 -1.439 -0.745", "H -2.797 0.650 0.565", "H -0.881 -0.870 0.969", "H -0.128 1.945 2.620", "H 1.888 3.413 1.908", "H 0.353 2.364 0.119", "H -1.273 0.893 -2.049", "H 1.515 -1.022 -2.535", "H 0.244 -0.525 -1.650", "H 1.991 -2.105 0.872", "H -0.362 1.276 -0.829", "H 1.535 -1.349 -0.914", "H 2.158 -0.556 0.768"], "saddle 2": ["Si -2.324 -0.726 0.402", "Sn 1.295 1.660 1.454", "F -3.175 -1.582 1.536", "O 0.933 -1.387 -1.803", "O -0.955 0.547 -1.345", "O 2.374 -1.194 0.349", "H -2.610 -1.452 -0.850", "H -2.918 0.620 0.488", "H -0.935 -0.827 0.881", "H 0.183 1.744 2.813", "H 2.298 3.050 1.847", "H 0.252 2.453 0.257", "H -1.483 0.911 -2.074", "H 1.449 -1.190 -2.601", "H 0.261 -0.664 -1.736", "H 2.065 -1.877 0.971", "H -0.540 1.320 -0.911", "H 1.819 -1.302 -0.503", "H 2.012 -0.105 0.826"], "the products' complex": ["Si -1.437 0.080 -1.914", "Sn -1.295 -0.234 2.468", "F -2.454 -1.026 -2.679", "O 2.288 -1.457 0.602", "O -0.120 1.598 -0.941", "O 2.403 0.719 -1.067", "H -0.775 -0.841 -0.970", "H -2.466 0.989 -1.375", "H -0.659 0.520 -3.088", "H -0.156 -1.484 2.189", "H -1.685 -0.192 4.133", "H -2.700 -0.531 1.539", "H 0.840 1.322 -0.970", "H -0.323 1.697 0.005", "H 1.474 -1.411 1.133", "H 3.066 1.328 -0.707", "H 2.201 -2.281 0.097", "H 2.408 -0.062 -0.460", "H -0.607 1.266 2.006"]}, "notes_on_the_results": {"doubts": ["The highest point of the climb is held point 1, and no saddle, so the barrier is only a rough one."]}, "run_times": ["search by a learned potential (OrbMol-v2) plus a model of solvation, 2 runs (11 to 19 atoms): 238 to 1,225 s each on 16 vCPUs (AMD EPYC).", "convergence of saddles, with the descents to their ends, by B3LYP-D4 in C-PCM water, in PySCF, 6 runs (19 atoms): 207 to 627 s each on 4 vCPUs (AMD EPYC).", "relaxation of the lowest candidates by B3LYP-D4 in C-PCM water, in PySCF, 10 runs (2 to 19 atoms): 12 to 793 s each on 4 vCPUs (AMD EPYC).", "vibrations by B3LYP-D4 in C-PCM water, in PySCF, 7 runs (19 atoms): 201 to 277 s each on 16 vCPUs (AMD EPYC, Intel Xeon).", "def2-TZVPD single points in PySCF, in four functionals in SMD water, and in ωB97M-V also in C-PCM and a vacuum, 13 runs (2 to 19 atoms): 11 to 350 s each on 4 vCPUs (AMD EPYC).", "search by a learned potential (OrbMol-v2) plus a model of solvation, 4 runs (2 to 8 atoms): 11 to 18 s each on 4 vCPUs (AMD EPYC).", "vibrations by B3LYP-D4 in C-PCM water, in PySCF, 5 runs (2 to 11 atoms): 7 to 113 s each on 4 vCPUs (AMD EPYC)."]}